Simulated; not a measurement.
{"material": "amorphous Ca₀.₈Si₀.₂O₁.₂ on monolayer WSe₂", "family": "amorphous insulators on monolayer channels", "design": {"channel": "WSe2", "host": "Ca", "guest": "Si", "share": 0.2, "nitrogen": 0}, "what": "one periodic stack of amorphous Ca₀.₈Si₀.₂O₁.₂ and monolayer WSe₂, with two interfaces", "formula": "Ca48W12H8O76Se24Si12", "method": "A stack is periodic, with one perfect trigonal prismatic sheet of 12 formula units between the two faces of a film of the insulator. The film was melted and quenched alone by the learned potential PET-MAD, with every mass set to 25 u, and four hydrogens on each face, which extra anions balance (two H₂O in an oxide). Restraints kept it within 21 Å, the anions apart, and each hydrogen on an anion near its face. That potential, with D3's dispersion, laid the sheet on the film and set the stack's height. Then r²SCAN+rVV10 relaxed its atoms for up to about eight steps at Γ, and r²SCAN at one other k-point lined up the sheet and the film's middle by the potentials at their atoms. The insulator's edges are medians over 6 cells of the glass alone, which PET-MAD quenched and r²SCAN relaxed. They are from PBE0 with 1/ε∞ of exact exchange, in one snapshot of PET-MAD's zero-point and 300 K vibrations. The sheet is cut from the 2H crystal, as r²SCAN+rVV10 relaxes that. Its edges are the free sheet's in HSE06, each moved as spin–orbit coupling moves r²SCAN's. The code is our DFT code, but for the crystal, the spin–orbit shifts and the glass's ε∞, which are VASP's.", "check_against_measurements": {"summary": "This method failed its check, against 20 barriers for holes by photoemission on MoS₂ and WS₂ of one or more layers. A change of insulator was 1.31 eV off (root mean square), where 0.5 was allowed and predicting no change gives 1.28. The values were 1.0 eV off, and the worst, one each of TiO₂ and ZnO, 2.5 eV. Three changes of channel on silica were 0.95 eV off, against 0.57. Six conduction edges by internal photoemission were from 0.4 eV too low to 1.4 eV too high. These figures are from before hydrogen was tethered to the anions in the melt. The channel's gap, which the barrier for electrons subtracts, is unchecked, as are the density, the permittivity and the bonds.", "properties": {}}, "caveats": ["The barriers rest on the dipoles of the film's faces, which the potential and the assumed amount of hydrogen set, and the standard errors leave that out. The potential feels no long-range field, and nothing keeps a film unpolarised. So a stack's barriers are for the film's middle, between faces whose own can differ by 2 eV. An insulator that is grown on a sheet may meet it quite differently, and its screening of the sheet's gap isn't included.", "A stack has a gap if r²SCAN gives it over 0.3 eV at its one k-point. The others are averaged in, and the mean is unsound if they are the majority.", "By our own rule, a cell is partly crystallised if its cations' strongest Bragg peak is over half a perfect crystal's. Glassy ones have 0.15 to 0.4 of it, and some lie between.", "The hybrid's gaps of these glasses can miss those of real films by about 2 eV either way. Silica's is 9.9 eV against a measured 8.9 (Afanas'ev and Stesmans, 2000).", "The quick quench leaves defects in some films, such as molecules of water, or silicon with under four anions."], "this_stack": {"electron_barrier_ev": 2.363, "hole_barrier_ev": 1.785, "r2scan_gap_at_one_k_point_ev": 1.425}, "mean_of_all_stacks": {"electron_barrier_ev": 2.798, "hole_barrier_ev": 1.356, "percent_with_a_gap": 100.0}, "partly_crystallised": false, "strongest_bragg_peak_of_the_cations": 0.202, "closest_pair_across_without_hydrogen": {"atoms": "Se–O", "angstrom": 3.04}, "hydrogens_on_no_anion": 0, "oxygens_with_two_or_more_hydrogens": 0, "silicons_with_under_four_anions": 0, "quench_ps": 15.0, "structure_from_learned_potential": {"lattice_angstrom": [[11.424, 0.0, 0.0], [-5.712, 9.894, 0.0], [0.0, 0.0, 26.921]], "sites_fractional": [["W", 0.1878, 0.686, 0.0577], ["Se", 0.8536, 0.3498, 0.9974], ["Se", 0.8547, 0.3515, 0.1202], ["W", 0.354, 0.0174, 0.0584], ["Se", 0.0207, 0.6855, 0.9963], ["Se", 0.0215, 0.6835, 0.1204], ["W", 0.1865, 0.1837, 0.0585], ["Se", 0.8574, 0.8547, 0.9987], ["Se", 0.8545, 0.8508, 0.1211], ["W", 0.3548, 0.5186, 0.0575], ["Se", 0.02, 0.1835, 0.9969], ["Se", 0.0224, 0.1867, 0.1213], ["W", 0.5212, 0.8519, 0.0588], ["Se", 0.187, 0.5177, 0.996], ["Se", 0.1894, 0.5199, 0.1183], ["W", 0.5199, 0.3498, 0.058], ["Se", 0.1875, 0.0177, 0.9968], ["Se", 0.1889, 0.0188, 0.1208], ["W", 0.6882, 0.686, 0.0584], ["Se", 0.3535, 0.3499, 0.9963], ["Se", 0.3525, 0.3514, 0.1189], ["W", 0.8552, 0.0194, 0.06], ["Se", 0.5226, 0.6864, 0.9964], ["Se", 0.5206, 0.684, 0.1201], ["W", 0.6875, 0.1836, 0.0588], ["Se", 0.3558, 0.8521, 0.9964], ["Se", 0.3534, 0.8509, 0.1202], ["W", 0.8558, 0.5183, 0.0581], ["Se", 0.5213, 0.1835, 0.9964], ["Se", 0.5205, 0.1835, 0.1198], ["W", 0.0226, 0.8518, 0.0593], ["Se", 0.6877, 0.5183, 0.9966], ["Se", 0.6886, 0.5178, 0.1185], ["W", 0.021, 0.3509, 0.0585], ["Se", 0.6894, 0.0176, 0.9975], ["Se", 0.687, 0.0179, 0.1212], ["Ca", 0.3039, 0.6334, 0.4608], ["O", 0.1046, 0.8935, 0.5744], ["Ca", 0.6671, 0.5906, 0.2276], ["O", 0.0241, 0.3091, 0.6003], ["O", 0.2996, 0.0997, 0.524], ["Ca", 0.9689, 0.2674, 0.6927], ["Ca", 0.2111, 0.4936, 0.5709], ["O", 0.3638, 0.2486, 0.6689], ["Si", 0.5071, 0.2481, 0.4242], ["Si", 0.1821, 0.7626, 0.3658], ["Ca", 0.9456, 0.9017, 0.5242], ["O", 0.5083, 0.8304, 0.4811], ["Si", 0.636, 0.8534, 0.5146], ["O", 0.4482, 0.6251, 0.5946], ["O", 0.5026, 0.3647, 0.2156], ["Ca", 0.8096, 0.3173, 0.3917], ["O", 0.0394, 0.1123, 0.6402], ["O", 0.7182, 0.9578, 0.7784], ["Si", 0.9781, 0.4661, 0.4833], ["Si", 0.8764, 0.0379, 0.7981], ["Ca", 0.3338, 0.0008, 0.6951], ["Ca", 0.5899, 0.7655, 0.7332], ["O", 0.556, 0.4791, 0.5704], ["O", 0.6197, 0.6989, 0.5177], ["Ca", 0.2682, 0.9623, 0.4478], ["Ca", 0.5681, 0.5986, 0.4352], ["Si", 0.0841, 0.2078, 0.5904], ["O", 0.4907, 0.1582, 0.7456], ["O", 0.5106, 0.1163, 0.4486], ["O", 0.3159, 0.2162, 0.7919], ["O", 0.9243, 0.3275, 0.323], ["Ca", 0.2511, 0.2501, 0.4824], ["O", 0.1997, 0.8587, 0.8494], ["O", 0.0683, 0.537, 0.7807], ["Ca", 0.3465, 0.4422, 0.6541], ["Ca", 0.4208, 0.2457, 0.5903], ["Ca", 0.4259, 0.6996, 0.3397], ["O", 0.7805, 0.9427, 0.487], ["O", 0.5961, 0.1391, 0.2576], ["O", 0.0164, 0.6655, 0.3808], ["Ca", 0.7499, 0.711, 0.3351], ["Si", 0.9393, 0.6879, 0.43], ["O", 0.0713, 0.1655, 0.4248], ["O", 0.7704, 0.5341, 0.6852], ["O", 0.3593, 0.0079, 0.6079], ["O", 0.2818, 0.7736, 0.411], ["O", 0.0166, 0.4101, 0.4347], ["Ca", 0.7069, 0.4355, 0.5269], ["Ca", 0.7885, 0.9704, 0.6302], ["O", 0.9403, 0.4471, 0.6779], ["Ca", 0.1706, 0.5989, 0.7064], ["O", 0.9045, 0.5553, 0.4669], ["O", 0.834, 0.8222, 0.591], ["O", 0.87, 0.5262, 0.5954], ["Ca", 0.1601, 0.0826, 0.3469], ["O", 0.7998, 0.4956, 0.2507], ["O", 0.3455, 0.1955, 0.4127], ["Ca", 0.9077, 0.7848, 0.7471], ["O", 0.0611, 0.4481, 0.227], ["O", 0.5566, 0.38, 0.4604], ["Ca", 0.8437, 0.9532, 0.4046], ["O", 0.9202, 0.409, 0.8756], ["Ca", 0.531, 0.0561, 0.5291], ["O", 0.8424, 0.0396, 0.2604], ["O", 0.5687, 0.3951, 0.7853], ["O", 0.8713, 0.6332, 0.8055], ["O", 0.0713, 0.0421, 0.2511], ["O", 0.6021, 0.296, 0.3741], ["O", 0.2123, 0.9156, 0.3582], ["Ca", 0.8129, 0.2914, 0.6011], ["O", 0.8734, 0.1133, 0.8491], ["Ca", 0.3789, 0.9869, 0.2953], ["O", 0.5743, 0.5268, 0.3041], ["O", 0.5659, 0.9676, 0.8856], ["Ca", 0.1141, 0.3481, 0.3759], ["Ca", 0.0059, 0.8943, 0.6467], ["Ca", 0.3981, 0.4609, 0.7718], ["O", 0.8595, 0.3357, 0.5114], ["Si", 0.9023, 0.5553, 0.6548], ["O", 0.6127, 0.2463, 0.5689], ["Ca", 0.1769, 0.1746, 0.7174], ["Ca", 0.0914, 0.6885, 0.5763], ["Ca", 0.6438, 0.0789, 0.7315], ["O", 0.5212, 0.5485, 0.7003], ["O", 0.5431, 0.6528, 0.8072], ["O", 0.7633, 0.1369, 0.6612], ["Ca", 0.0021, 0.3284, 0.8116], ["O", 0.7974, 0.2578, 0.7771], ["Ca", 0.8468, 0.4608, 0.7585], ["O", 0.2213, 0.6421, 0.6232], ["Ca", 0.0407, 0.6364, 0.8453], ["O", 0.7026, 0.7127, 0.901], ["O", 0.7732, 0.1096, 0.4011], ["Ca", 0.9159, 0.1763, 0.4759], ["O", 0.0341, 0.8274, 0.4584], ["O", 0.2064, 0.6956, 0.3171], ["Ca", 0.1488, 0.0024, 0.8132], ["O", 0.4538, 0.8666, 0.6991], ["Si", 0.4949, 0.5688, 0.5481], ["O", 0.507, 0.1838, 0.8458], ["O", 0.375, 0.5006, 0.5064], ["Si", 0.2611, 0.9684, 0.5592], ["O", 0.0242, 0.7074, 0.6643], ["O", 0.2466, 0.3073, 0.5824], ["O", 0.1972, 0.2952, 0.3082], ["Ca", 0.6445, 0.8408, 0.8559], ["Ca", 0.5546, 0.9518, 0.4105], ["Ca", 0.5618, 0.3666, 0.7027], ["O", 0.929, 0.9396, 0.3325], ["O", 0.1148, 0.5605, 0.5138], ["Ca", 0.4251, 0.818, 0.6188], ["Ca", 0.2767, 0.223, 0.2399], ["Ca", 0.3972, 0.3738, 0.3475], ["O", 0.1303, 0.9585, 0.7271], ["O", 0.7974, 0.6731, 0.4142], ["O", 0.7862, 0.8259, 0.6905], ["O", 0.8217, 0.7936, 0.2544], ["Ca", 0.6757, 0.5728, 0.8393], ["O", 0.988, 0.1516, 0.76], ["Si", 0.9165, 0.9509, 0.2709], ["Ca", 0.5932, 0.3253, 0.2882], ["Ca", 0.6876, 0.6488, 0.6376], ["O", 0.2076, 0.4063, 0.7165], ["Ca", 0.7167, 0.0781, 0.3108], ["O", 0.6266, 0.9261, 0.5655], ["O", 0.5065, 0.9222, 0.3308], ["O", 0.0309, 0.1307, 0.5373], ["O", 0.2954, 0.8698, 0.5264], ["O", 0.9229, 0.9265, 0.8092], ["Si", 0.4692, 0.231, 0.7959], ["Ca", 0.0166, 0.2536, 0.2616], ["O", 0.6267, 0.7782, 0.3824], ["Ca", 0.7065, 0.1815, 0.8548], ["Ca", 0.9993, 0.5313, 0.288], ["O", 0.3672, 0.1768, 0.3008], ["O", 0.347, 0.5172, 0.3959], ["H", 0.6201, 0.1383, 0.2234], ["H", 0.5179, 0.3239, 0.1868], ["H", 0.1128, 0.4955, 0.1983], ["H", 0.8139, 0.4547, 0.2216], ["H", 0.9282, 0.3964, 0.9106], ["H", 0.2957, 0.901, 0.8544], ["H", 0.7808, 0.7549, 0.9218], ["H", 0.4858, 0.9623, 0.899]]}, "structure_after_r2scan": {"lattice_angstrom": [[11.424, 0.0, 0.0], [-5.712, 9.894, 0.0], [0.0, 0.0, 26.921]], "sites_fractional": [["W", 0.2145, 0.733, 0.0526], ["Se", 0.8812, 0.3989, 0.9923], ["Se", 0.8808, 0.3981, 0.1154], ["W", 0.3807, 0.0644, 0.0521], ["Se", 0.0467, 0.7319, 0.9908], ["Se", 0.0485, 0.7326, 0.1153], ["W", 0.2141, 0.2322, 0.0524], ["Se", 0.8818, 0.8998, 0.9909], ["Se", 0.8813, 0.8984, 0.1157], ["W", 0.3819, 0.5664, 0.0518], ["Se", 0.0467, 0.2317, 0.9909], ["Se", 0.0488, 0.2322, 0.1156], ["W", 0.5483, 0.8995, 0.0524], ["Se", 0.2132, 0.5652, 0.9905], ["Se", 0.2166, 0.5671, 0.1141], ["W", 0.5471, 0.3978, 0.0524], ["Se", 0.2134, 0.0647, 0.9905], ["Se", 0.2155, 0.0662, 0.1147], ["W", 0.7155, 0.7335, 0.0525], ["Se", 0.3811, 0.3984, 0.99], ["Se", 0.3803, 0.3999, 0.1138], ["W", 0.8818, 0.0653, 0.0536], ["Se", 0.5497, 0.7339, 0.9901], ["Se", 0.5478, 0.7322, 0.1144], ["W", 0.7149, 0.2308, 0.053], ["Se", 0.3816, 0.8984, 0.99], ["Se", 0.3813, 0.8991, 0.1145], ["W", 0.8815, 0.5657, 0.0535], ["Se", 0.5487, 0.2315, 0.9902], ["Se", 0.5475, 0.23, 0.1137], ["W", 0.0473, 0.8988, 0.0532], ["Se", 0.7149, 0.5657, 0.991], ["Se", 0.7134, 0.5651, 0.1143], ["W", 0.0482, 0.3984, 0.0534], ["Se", 0.7164, 0.0654, 0.9907], ["Se", 0.7142, 0.0646, 0.1154], ["Ca", 0.2929, 0.6152, 0.4617], ["O", 0.0964, 0.8792, 0.5751], ["Ca", 0.6599, 0.5747, 0.2297], ["O", 0.0168, 0.2958, 0.6024], ["O", 0.2953, 0.0875, 0.5263], ["Ca", 0.9556, 0.2521, 0.6955], ["Ca", 0.2045, 0.4795, 0.5719], ["O", 0.358, 0.2458, 0.6729], ["Si", 0.5002, 0.2332, 0.4254], ["Si", 0.1726, 0.7477, 0.367], ["Ca", 0.9374, 0.8872, 0.5256], ["O", 0.4993, 0.8073, 0.481], ["Si", 0.6279, 0.8371, 0.5153], ["O", 0.4444, 0.6125, 0.5971], ["O", 0.4901, 0.3524, 0.2151], ["Ca", 0.8043, 0.3072, 0.393], ["O", 0.0329, 0.0985, 0.642], ["O", 0.7084, 0.9493, 0.7847], ["Si", 0.969, 0.4512, 0.4851], ["Si", 0.87, 0.0265, 0.8016], ["Ca", 0.3266, 0.9843, 0.6991], ["Ca", 0.5787, 0.755, 0.737], ["O", 0.5486, 0.4643, 0.5724], ["O", 0.6151, 0.6841, 0.5199], ["Ca", 0.2621, 0.9457, 0.4504], ["Ca", 0.5634, 0.59, 0.4369], ["Si", 0.0774, 0.1948, 0.5925], ["O", 0.4875, 0.1498, 0.7474], ["O", 0.5039, 0.1021, 0.4504], ["O", 0.3103, 0.2009, 0.7955], ["O", 0.9189, 0.3158, 0.3236], ["Ca", 0.2454, 0.2363, 0.4842], ["O", 0.1778, 0.847, 0.8596], ["O", 0.0611, 0.5315, 0.7811], ["Ca", 0.3348, 0.4327, 0.6584], ["Ca", 0.4124, 0.2336, 0.5944], ["Ca", 0.4183, 0.6891, 0.3417], ["O", 0.772, 0.928, 0.4873], ["O", 0.5828, 0.1231, 0.2576], ["O", 0.0078, 0.6499, 0.3822], ["Ca", 0.7448, 0.6989, 0.3361], ["Si", 0.9318, 0.6731, 0.4317], ["O", 0.0634, 0.1492, 0.4253], ["O", 0.7646, 0.5286, 0.6875], ["O", 0.3463, 0.9965, 0.6124], ["O", 0.2731, 0.7569, 0.4117], ["O", 0.0102, 0.3957, 0.4369], ["Ca", 0.6973, 0.4205, 0.5285], ["Ca", 0.7826, 0.9592, 0.6307], ["O", 0.9292, 0.4338, 0.6793], ["Ca", 0.1615, 0.5892, 0.7074], ["O", 0.8937, 0.5383, 0.4678], ["O", 0.8273, 0.8097, 0.5935], ["O", 0.8616, 0.5146, 0.5969], ["Ca", 0.153, 0.0701, 0.3513], ["O", 0.7913, 0.4781, 0.2502], ["O", 0.3382, 0.1802, 0.4142], ["Ca", 0.8967, 0.7736, 0.7491], ["O", 0.0565, 0.4305, 0.2251], ["O", 0.5507, 0.3672, 0.4605], ["Ca", 0.8383, 0.9425, 0.4045], ["O", 0.9177, 0.3959, 0.873], ["Ca", 0.5264, 0.0471, 0.5314], ["O", 0.8282, 0.0251, 0.2624], ["O", 0.5625, 0.3833, 0.7904], ["O", 0.862, 0.6215, 0.8075], ["O", 0.0571, 0.0342, 0.2474], ["O", 0.5939, 0.2779, 0.3747], ["O", 0.203, 0.9011, 0.3602], ["Ca", 0.8063, 0.2813, 0.6034], ["O", 0.8813, 0.1139, 0.8511], ["Ca", 0.3687, 0.9727, 0.2975], ["O", 0.5698, 0.5112, 0.3055], ["O", 0.5634, 0.9686, 0.8908], ["Ca", 0.1063, 0.3349, 0.3771], ["Ca", 0.0, 0.8812, 0.6478], ["Ca", 0.3896, 0.4474, 0.776], ["O", 0.8502, 0.3199, 0.5129], ["Si", 0.8938, 0.5442, 0.6563], ["O", 0.6045, 0.234, 0.572], ["Ca", 0.1689, 0.1606, 0.7197], ["Ca", 0.0856, 0.6755, 0.5783], ["Ca", 0.637, 0.067, 0.7326], ["O", 0.5111, 0.5392, 0.705], ["O", 0.5311, 0.6406, 0.8126], ["O", 0.753, 0.1217, 0.662], ["Ca", 0.0107, 0.3237, 0.8081], ["O", 0.8025, 0.2476, 0.7742], ["Ca", 0.8403, 0.4501, 0.7601], ["O", 0.2161, 0.6264, 0.6249], ["Ca", 0.0322, 0.6252, 0.8464], ["O", 0.7368, 0.7369, 0.8991], ["O", 0.7674, 0.0983, 0.4015], ["Ca", 0.9086, 0.1623, 0.4775], ["O", 0.0291, 0.8111, 0.4607], ["O", 0.1977, 0.6837, 0.3173], ["Ca", 0.1381, 0.9898, 0.8162], ["O", 0.4448, 0.8534, 0.7016], ["Si", 0.4884, 0.5546, 0.5501], ["O", 0.5042, 0.1654, 0.8473], ["O", 0.3678, 0.4876, 0.5085], ["Si", 0.2546, 0.9564, 0.5619], ["O", 0.0201, 0.6949, 0.6654], ["O", 0.2402, 0.2951, 0.5852], ["O", 0.1896, 0.2811, 0.3102], ["Ca", 0.6265, 0.8292, 0.8594], ["Ca", 0.5498, 0.9386, 0.4126], ["Ca", 0.5555, 0.3609, 0.7065], ["O", 0.9247, 0.9277, 0.3316], ["O", 0.1051, 0.5467, 0.5158], ["Ca", 0.4187, 0.8048, 0.6203], ["Ca", 0.267, 0.2103, 0.2431], ["Ca", 0.3913, 0.3616, 0.35], ["O", 0.1216, 0.9438, 0.7304], ["O", 0.7922, 0.6635, 0.4155], ["O", 0.7735, 0.8161, 0.6932], ["O", 0.8116, 0.7812, 0.2537], ["Ca", 0.6708, 0.5671, 0.8426], ["O", 0.9789, 0.1318, 0.7609], ["Si", 0.906, 0.9388, 0.2704], ["Ca", 0.5835, 0.3097, 0.2891], ["Ca", 0.676, 0.6385, 0.6398], ["O", 0.1955, 0.3917, 0.7229], ["Ca", 0.7064, 0.0684, 0.3128], ["O", 0.6181, 0.9121, 0.5656], ["O", 0.4977, 0.9112, 0.3333], ["O", 0.024, 0.1174, 0.5392], ["O", 0.2937, 0.8587, 0.5306], ["O", 0.9118, 0.9119, 0.8132], ["Si", 0.4643, 0.2177, 0.7989], ["Ca", 0.0074, 0.2371, 0.263], ["O", 0.6211, 0.7664, 0.3818], ["Ca", 0.7152, 0.1761, 0.8526], ["Ca", 0.9937, 0.5165, 0.2868], ["O", 0.3579, 0.1631, 0.3025], ["O", 0.3404, 0.5043, 0.3967], ["H", 0.6101, 0.118, 0.2243], ["H", 0.509, 0.3109, 0.1874], ["H", 0.1126, 0.4803, 0.1975], ["H", 0.8032, 0.4344, 0.2214], ["H", 0.9328, 0.3788, 0.9067], ["H", 0.2712, 0.889, 0.8694], ["H", 0.8298, 0.7992, 0.8903], ["H", 0.4953, 0.9942, 0.8861]]}, "definitions": "The barrier for holes is the channel's valence edge less the insulator's, and that for electrons is the insulator's conduction edge less the channel's. By our own rule, the glass's valence edge passes over one filled level for every 20 anions, which in oxides usually puts it 0.2 to 0.7 eV under the highest, and with nitrogen can put it further. Its conduction edge passes over up to as many empty levels that are spread over fewer than ten atoms.", "run_times": ["r²SCAN and HSE06 on the channel in our DFT code, 2 runs (3 to 12 atoms): 24 to 45 s each on 16 vCPUs (AMD EPYC, Intel Xeon).", "melt, quench and vibrations of the glass with PET-MAD, 6 runs (110 atoms): 2,308 to 2,383 s each on 4 vCPUs (AMD EPYC).", "r²SCAN relaxation of the glass in our DFT code, 6 runs (110 atoms): 135 to 1,179 s each on 16 vCPUs (AMD EPYC, Intel Xeon).", "levels of the glass in our DFT code, once with HSE06 and twice with dielectric-dependent PBE0, 6 runs (110 atoms): 240 to 661 s each on 16 vCPUs (AMD EPYC).", "melt and quench of the film with PET-MAD, 16 runs (144 atoms): 2,120 to 3,485 s each on 4 vCPUs (AMD EPYC).", "relaxation of the sheet on the film with PET-MAD and D3, 16 runs (180 atoms): 430 to 1,348 s each on 4 vCPUs (AMD EPYC).", "r²SCAN+rVV10 relaxation of the stack in our DFT code, 16 runs (180 atoms): 93 to 253 s each on 16 vCPUs (AMD EPYC, Intel Xeon)."]}